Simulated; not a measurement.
{"material": "amorphous Al₀.₈Ca₀.₂O₁.₀₂N₀.₂₅ on monolayer MoS₂", "family": "amorphous insulators on monolayer channels", "design": {"channel": "MoS2", "host": "Al", "guest": "Ca", "share": 0.2, "nitrogen": 0.2}, "what": "one periodic stack of amorphous Al₀.₈Ca₀.₂O₁.₀₂N₀.₂₅ and monolayer MoS₂, with two interfaces", "formula": "Al48Ca12Mo12H8N16O64S24", "method": "A stack is periodic, with one perfect trigonal prismatic sheet of 12 formula units between the two faces of a film of the insulator. The film was melted and quenched alone by the learned potential PET-MAD, with every mass set to 25 u, and four hydrogens on each face, which extra anions balance (two H₂O in an oxide). Restraints kept it within 21 Å, the anions apart, and each hydrogen on an anion near its face. That potential, with D3's dispersion, laid the sheet on the film and set the stack's height. Then r²SCAN+rVV10 relaxed its atoms for up to about eight steps at Γ, and r²SCAN at one other k-point lined up the sheet and the film's middle by the potentials at their atoms. The insulator's edges are medians over 6 cells of the glass alone, which PET-MAD quenched and r²SCAN relaxed. They are from PBE0 with 1/ε∞ of exact exchange, in one snapshot of PET-MAD's zero-point and 300 K vibrations. The sheet is cut from the 2H crystal, as r²SCAN+rVV10 relaxes that. Its edges are the free sheet's in HSE06, each moved as spin–orbit coupling moves r²SCAN's. The code is our DFT code, but for the crystal, the spin–orbit shifts and the glass's ε∞, which are VASP's.", "check_against_measurements": {"summary": "This method failed its check, against 20 barriers for holes by photoemission on MoS₂ and WS₂ of one or more layers. A change of insulator was 1.31 eV off (root mean square), where 0.5 was allowed and predicting no change gives 1.28. The values were 1.0 eV off, and the worst, one each of TiO₂ and ZnO, 2.5 eV. Three changes of channel on silica were 0.95 eV off, against 0.57. Six conduction edges by internal photoemission were from 0.4 eV too low to 1.4 eV too high. These figures are from before hydrogen was tethered to the anions in the melt. The channel's gap, which the barrier for electrons subtracts, is unchecked, as are the density, the permittivity and the bonds.", "properties": {}}, "caveats": ["The barriers rest on the dipoles of the film's faces, which the potential and the assumed amount of hydrogen set, and the standard errors leave that out. The potential feels no long-range field, and nothing keeps a film unpolarised. So a stack's barriers are for the film's middle, between faces whose own can differ by 2 eV. An insulator that is grown on a sheet may meet it quite differently, and its screening of the sheet's gap isn't included.", "A stack has a gap if r²SCAN gives it over 0.3 eV at its one k-point. The others are averaged in, and the mean is unsound if they are the majority.", "By our own rule, a cell is partly crystallised if its cations' strongest Bragg peak is over half a perfect crystal's. Glassy ones have 0.15 to 0.4 of it, and some lie between.", "The hybrid's gaps of these glasses can miss those of real films by about 2 eV either way. Silica's is 9.9 eV against a measured 8.9 (Afanas'ev and Stesmans, 2000).", "The quick quench leaves defects in some films, such as molecules of water, or silicon with under four anions."], "against_photoemission": "This very pair wasn't compared. In the check's Al₂O₃ on monolayer MoS₂, the insulator's conduction edge over the channel's valence edge is 0.31 eV above one group's measured value, and the barrier for holes is 0.61 eV below one group's measured value. In the check's Al₂O₃ on multilayer MoS₂, the barrier for holes is within 0.1 eV of the median of 2 series of measurements (whose values span 0.0 eV). Nitrogen moves the valence edge, and this design may miss by another amount.", "this_stack": {"electron_barrier_ev": 3.096, "hole_barrier_ev": 0.465, "r2scan_gap_at_one_k_point_ev": 0.14}, "mean_of_all_stacks": {"electron_barrier_ev": 2.554, "hole_barrier_ev": 1.006, "percent_with_a_gap": 87.5}, "partly_crystallised": false, "strongest_bragg_peak_of_the_cations": 0.151, "closest_pair_across_without_hydrogen": {"atoms": "S–O", "angstrom": 2.82}, "hydrogens_on_no_anion": 0, "oxygens_with_two_or_more_hydrogens": 0, "quench_ps": 14.7, "structure_from_learned_potential": {"lattice_angstrom": [[11.0, 0.0, 0.0], [-5.5, 9.526, 0.0], [0.0, 0.0, 25.857]], "sites_fractional": [["Mo", 0.1718, 0.6554, 0.0471], ["S", 0.8356, 0.3188, 0.9875], ["S", 0.8383, 0.3185, 0.1056], ["Mo", 0.3372, 0.9879, 0.0471], ["S", 0.005, 0.6592, 0.9889], ["S", 0.004, 0.6549, 0.1076], ["Mo", 0.171, 0.1537, 0.0468], ["S", 0.8376, 0.8208, 0.9871], ["S", 0.8363, 0.8226, 0.1078], ["Mo", 0.3385, 0.4871, 0.0466], ["S", 0.0046, 0.153, 0.9861], ["S", 0.004, 0.1541, 0.1065], ["Mo", 0.504, 0.821, 0.0469], ["S", 0.1726, 0.4884, 0.9865], ["S", 0.1713, 0.4862, 0.1061], ["Mo", 0.5037, 0.3204, 0.0472], ["S", 0.17, 0.9865, 0.9873], ["S", 0.1714, 0.9893, 0.1077], ["Mo", 0.6711, 0.6556, 0.0475], ["S", 0.3374, 0.3203, 0.9867], ["S", 0.337, 0.3212, 0.107], ["Mo", 0.8365, 0.9867, 0.0465], ["S", 0.5044, 0.6543, 0.987], ["S", 0.5032, 0.6542, 0.1071], ["Mo", 0.6687, 0.1519, 0.0467], ["S", 0.3374, 0.8218, 0.9869], ["S", 0.3384, 0.8223, 0.107], ["Mo", 0.8379, 0.4878, 0.0476], ["S", 0.5032, 0.154, 0.9866], ["S", 0.5044, 0.1545, 0.1072], ["Mo", 0.0035, 0.8231, 0.0483], ["S", 0.6724, 0.489, 0.988], ["S", 0.6706, 0.488, 0.1074], ["Mo", 0.005, 0.3197, 0.046], ["S", 0.6698, 0.9865, 0.9864], ["S", 0.6708, 0.9873, 0.1068], ["O", 0.1611, 0.6279, 0.2101], ["O", 0.6735, 0.5569, 0.28], ["Al", 0.5416, 0.096, 0.6435], ["O", 0.6219, 0.5601, 0.7901], ["O", 0.3572, 0.7644, 0.7362], ["Al", 0.7188, 0.262, 0.7282], ["Ca", 0.4269, 0.2923, 0.6743], ["Ca", 0.2637, 0.6145, 0.2901], ["Al", 0.6865, 0.4067, 0.2669], ["Al", 0.5898, 0.5351, 0.5214], ["Al", 0.0827, 0.9868, 0.7104], ["O", 0.3942, 0.0023, 0.7776], ["Al", 0.9215, 0.143, 0.7599], ["Al", 0.4484, 0.6746, 0.3912], ["O", 0.8429, 0.2509, 0.5178], ["O", 0.1752, 0.6693, 0.5905], ["Al", 0.4628, 0.1942, 0.5345], ["Ca", 0.8064, 0.4139, 0.4783], ["Al", 0.4314, 0.8861, 0.4883], ["Ca", 0.8201, 0.8417, 0.8114], ["O", 0.9648, 0.3701, 0.6199], ["N", 0.5205, 0.8272, 0.4389], ["O", 0.7148, 0.6266, 0.5682], ["O", 0.7904, 0.0338, 0.8027], ["O", 0.9862, 0.5014, 0.8945], ["O", 0.93, 0.8481, 0.6822], ["O", 0.7702, 0.8438, 0.2962], ["O", 0.334, 0.4738, 0.8367], ["Al", 0.2937, 0.4743, 0.5286], ["Al", 0.2211, 0.9153, 0.8061], ["Al", 0.2044, 0.1222, 0.3529], ["Al", 0.005, 0.01, 0.4202], ["N", 0.2401, 0.8185, 0.483], ["O", 0.2267, 0.7906, 0.3208], ["N", 0.0309, 0.1497, 0.4666], ["Al", 0.33, 0.6176, 0.7038], ["O", 0.672, 0.0982, 0.6009], ["Al", 0.7467, 0.6636, 0.4013], ["O", 0.5378, 0.4114, 0.8754], ["Ca", 0.4655, 0.2166, 0.8204], ["O", 0.4429, 0.5723, 0.2739], ["Al", 0.8949, 0.6841, 0.5704], ["Al", 0.4718, 0.4466, 0.3057], ["O", 0.9564, 0.6067, 0.5249], ["O", 0.8923, 0.2936, 0.7393], ["O", 0.3409, 0.3021, 0.3455], ["O", 0.7228, 0.4888, 0.4113], ["O", 0.4009, 0.6616, 0.6408], ["Al", 0.7405, 0.5122, 0.6655], ["O", 0.88, 0.1751, 0.2837], ["Al", 0.0267, 0.5478, 0.6288], ["O", 0.9669, 0.4811, 0.4109], ["Al", 0.5721, 0.6479, 0.6143], ["Al", 0.3197, 0.8949, 0.7175], ["N", 0.7455, 0.9375, 0.5179], ["Al", 0.8867, 0.12, 0.5053], ["Al", 0.9968, 0.5845, 0.2382], ["O", 0.1917, 0.1189, 0.6666], ["O", 0.3138, 0.3865, 0.473], ["O", 0.2006, 0.3176, 0.5637], ["O", 0.0942, 0.2692, 0.7985], ["O", 0.9779, 0.869, 0.5672], ["Al", 0.5872, 0.7157, 0.3072], ["Al", 0.0432, 0.4615, 0.7411], ["Al", 0.5141, 0.543, 0.8456], ["O", 0.8805, 0.6404, 0.831], ["O", 0.0695, 0.524, 0.8028], ["O", 0.1771, 0.7871, 0.851], ["N", 0.9776, 0.7366, 0.2504], ["O", 0.6808, 0.3326, 0.7838], ["N", 0.5897, 0.5406, 0.6661], ["O", 0.6375, 0.6407, 0.4664], ["O", 0.6129, 0.7225, 0.8636], ["O", 0.7607, 0.3673, 0.3216], ["Al", 0.9874, 0.7128, 0.699], ["O", 0.901, 0.0809, 0.6937], ["Al", 0.8318, 0.7159, 0.2892], ["Ca", 0.1168, 0.4115, 0.8685], ["O", 0.9252, 0.1138, 0.5791], ["Al", 0.3573, 0.9731, 0.3167], ["N", 0.702, 0.8456, 0.6187], ["Al", 0.2791, 0.4096, 0.772], ["O", 0.0196, 0.0769, 0.3533], ["N", 0.2243, 0.0651, 0.8437], ["N", 0.5665, 0.6045, 0.3667], ["Ca", 0.1601, 0.7023, 0.4022], ["O", 0.3202, 0.2704, 0.7644], ["Al", 0.1657, 0.1537, 0.8016], ["Al", 0.8551, 0.0377, 0.3236], ["N", 0.8234, 0.4084, 0.2253], ["O", 0.501, 0.8008, 0.3341], ["O", 0.8267, 0.5817, 0.7287], ["O", 0.4598, 0.8438, 0.5549], ["N", 0.913, 0.7004, 0.3536], ["O", 0.4736, 0.1853, 0.6033], ["N", 0.9102, 0.6185, 0.633], ["Al", 0.8577, 0.5062, 0.3674], ["O", 0.6713, 0.3302, 0.6744], ["O", 0.8334, 0.8508, 0.4247], ["O", 0.422, 0.5611, 0.7424], ["Ca", 0.1145, 0.3878, 0.426], ["O", 0.076, 0.5934, 0.695], ["N", 0.3673, 0.9279, 0.6481], ["Al", 0.8774, 0.3279, 0.2823], ["Al", 0.5706, 0.9503, 0.3787], ["Al", 0.083, 0.8173, 0.3082], ["O", 0.2113, 0.0065, 0.3075], ["N", 0.1412, 0.864, 0.7354], ["Ca", 0.5714, 0.9275, 0.7715], ["O", 0.6879, 0.8025, 0.734], ["O", 0.1885, 0.5374, 0.5029], ["Al", 0.6817, 0.8236, 0.4621], ["Al", 0.268, 0.9984, 0.4702], ["O", 0.5704, 0.368, 0.5089], ["Al", 0.8466, 0.2269, 0.5849], ["Al", 0.8555, 0.9229, 0.5716], ["N", 0.2742, 0.1146, 0.5225], ["Ca", 0.0896, 0.2515, 0.6414], ["Al", 0.5956, 0.6186, 0.7286], ["Al", 0.1949, 0.2178, 0.5059], ["Ca", 0.2111, 0.9921, 0.5991], ["O", 0.6072, 0.0893, 0.7078], ["Al", 0.7568, 0.5153, 0.7906], ["N", 0.1841, 0.0293, 0.4149], ["Al", 0.3512, 0.7796, 0.6118], ["O", 0.1832, 0.4376, 0.7165], ["O", 0.0263, 0.4952, 0.2929], ["O", 0.4585, 0.0501, 0.2614], ["O", 0.4754, 0.0693, 0.4908], ["Al", 0.7976, 0.8993, 0.6814], ["Al", 0.0297, 0.6277, 0.8443], ["O", 0.4655, 0.5645, 0.5563], ["Ca", 0.4772, 0.3791, 0.42], ["O", 0.7494, 0.0321, 0.3745], ["O", 0.461, 0.0196, 0.3711], ["O", 0.2696, 0.5766, 0.3823], ["O", 0.5006, 0.3171, 0.265], ["Al", 0.138, 0.6598, 0.521], ["Al", 0.6368, 0.9334, 0.574], ["O", 0.0206, 0.0269, 0.7675], ["H", 0.1991, 0.6976, 0.1834], ["H", 0.4176, 0.0176, 0.2279], ["H", 0.4526, 0.2141, 0.2655], ["H", 0.8021, 0.3722, 0.1886], ["H", 0.1915, 0.0322, 0.8804], ["H", 0.9365, 0.5038, 0.9244], ["H", 0.5957, 0.7531, 0.8963], ["H", 0.5691, 0.4202, 0.9108]]}, "structure_after_r2scan": {"lattice_angstrom": [[11.0, 0.0, 0.0], [-5.5, 9.526, 0.0], [0.0, 0.0, 25.857]], "sites_fractional": [["Mo", 0.1698, 0.645, 0.0498], ["S", 0.8356, 0.3104, 0.9895], ["S", 0.8375, 0.3088, 0.1085], ["Mo", 0.3364, 0.9784, 0.0497], ["S", 0.0041, 0.6495, 0.991], ["S", 0.0032, 0.6449, 0.1109], ["Mo", 0.1708, 0.1451, 0.05], ["S", 0.8377, 0.8118, 0.9899], ["S", 0.8362, 0.8129, 0.1113], ["Mo", 0.3375, 0.4777, 0.0498], ["S", 0.0045, 0.144, 0.9888], ["S", 0.0038, 0.1456, 0.11], ["Mo", 0.5037, 0.8114, 0.0497], ["S", 0.1723, 0.4791, 0.989], ["S", 0.1699, 0.477, 0.1096], ["Mo", 0.5035, 0.3115, 0.0498], ["S", 0.169, 0.9776, 0.9899], ["S", 0.1714, 0.9796, 0.1111], ["Mo", 0.6711, 0.6459, 0.0503], ["S", 0.3369, 0.3109, 0.9894], ["S", 0.3374, 0.3118, 0.1105], ["Mo", 0.8367, 0.9783, 0.0497], ["S", 0.5044, 0.6447, 0.9897], ["S", 0.5034, 0.6449, 0.1105], ["Mo", 0.6687, 0.1432, 0.0492], ["S", 0.3365, 0.8115, 0.9893], ["S", 0.3374, 0.8122, 0.1098], ["Mo", 0.8379, 0.4789, 0.0501], ["S", 0.5023, 0.1448, 0.989], ["S", 0.5037, 0.1448, 0.1101], ["Mo", 0.0033, 0.813, 0.0513], ["S", 0.6719, 0.4794, 0.9903], ["S", 0.6705, 0.4782, 0.1106], ["Mo", 0.0046, 0.3112, 0.0488], ["S", 0.6697, 0.977, 0.9889], ["S", 0.6699, 0.9781, 0.1101], ["O", 0.1631, 0.6321, 0.2101], ["O", 0.6751, 0.5566, 0.2794], ["Al", 0.542, 0.0981, 0.6427], ["O", 0.6223, 0.5611, 0.7898], ["O", 0.3572, 0.7668, 0.7364], ["Al", 0.7187, 0.2634, 0.7277], ["Ca", 0.4261, 0.2935, 0.6719], ["Ca", 0.2644, 0.6153, 0.2909], ["Al", 0.6857, 0.4056, 0.2662], ["Al", 0.5897, 0.539, 0.5204], ["Al", 0.0827, 0.9884, 0.71], ["O", 0.3935, 0.0042, 0.7776], ["Al", 0.9213, 0.1456, 0.7592], ["Al", 0.4485, 0.6769, 0.3906], ["O", 0.8446, 0.2541, 0.5174], ["O", 0.1745, 0.6726, 0.5902], ["Al", 0.4641, 0.197, 0.5331], ["Ca", 0.8045, 0.4144, 0.4774], ["Al", 0.432, 0.8892, 0.4877], ["Ca", 0.8195, 0.8475, 0.8107], ["O", 0.9647, 0.3722, 0.6202], ["N", 0.5208, 0.8307, 0.4377], ["O", 0.7149, 0.6307, 0.5673], ["O", 0.7906, 0.037, 0.8025], ["O", 0.9976, 0.5093, 0.899], ["O", 0.93, 0.8502, 0.682], ["O", 0.7702, 0.8459, 0.2942], ["O", 0.3341, 0.4746, 0.8366], ["Al", 0.2941, 0.4786, 0.5284], ["Al", 0.2201, 0.9159, 0.8057], ["Al", 0.2061, 0.1252, 0.3517], ["Al", 0.0048, 0.0127, 0.4191], ["N", 0.2404, 0.8216, 0.4823], ["O", 0.2256, 0.7922, 0.32], ["N", 0.0321, 0.1531, 0.4656], ["Al", 0.3308, 0.6207, 0.7036], ["O", 0.6729, 0.101, 0.6004], ["Al", 0.7475, 0.6676, 0.3997], ["O", 0.5318, 0.4115, 0.8771], ["Ca", 0.4642, 0.2171, 0.8193], ["O", 0.4454, 0.5765, 0.272], ["Al", 0.8948, 0.6862, 0.5697], ["Al", 0.4758, 0.4526, 0.3053], ["O", 0.9558, 0.6081, 0.5242], ["O", 0.8924, 0.296, 0.7393], ["O", 0.3442, 0.3056, 0.3444], ["O", 0.7229, 0.493, 0.4105], ["O", 0.3999, 0.6642, 0.6407], ["Al", 0.7407, 0.5149, 0.6652], ["O", 0.8818, 0.1765, 0.2809], ["Al", 0.0265, 0.5502, 0.6284], ["O", 0.9663, 0.4838, 0.4103], ["Al", 0.5753, 0.651, 0.6132], ["Al", 0.3191, 0.8966, 0.717], ["N", 0.746, 0.9398, 0.5172], ["Al", 0.8879, 0.1227, 0.5048], ["Al", 0.998, 0.587, 0.2387], ["O", 0.192, 0.1204, 0.6662], ["O", 0.3139, 0.3911, 0.4726], ["O", 0.2018, 0.3217, 0.5634], ["O", 0.0938, 0.271, 0.7982], ["O", 0.9783, 0.8713, 0.5666], ["Al", 0.5869, 0.7208, 0.3059], ["Al", 0.0431, 0.464, 0.7406], ["Al", 0.5142, 0.5442, 0.8446], ["O", 0.8745, 0.6292, 0.8345], ["O", 0.0684, 0.5242, 0.8031], ["O", 0.1748, 0.7887, 0.8515], ["N", 0.9795, 0.7404, 0.249], ["O", 0.6805, 0.3331, 0.7838], ["N", 0.5898, 0.5432, 0.6656], ["O", 0.6353, 0.6431, 0.4651], ["O", 0.6128, 0.7233, 0.8631], ["O", 0.7605, 0.3676, 0.3211], ["Al", 0.9879, 0.7153, 0.6983], ["O", 0.9017, 0.0836, 0.6933], ["Al", 0.8319, 0.7176, 0.2878], ["Ca", 0.1182, 0.4128, 0.8665], ["O", 0.9257, 0.1163, 0.5785], ["Al", 0.3583, 0.9739, 0.3149], ["N", 0.7021, 0.8485, 0.6183], ["Al", 0.28, 0.4119, 0.7712], ["O", 0.0203, 0.0787, 0.3517], ["N", 0.2234, 0.0666, 0.8438], ["N", 0.5669, 0.6081, 0.3647], ["Ca", 0.159, 0.7047, 0.4017], ["O", 0.3202, 0.2721, 0.7646], ["Al", 0.1652, 0.1551, 0.8013], ["Al", 0.8563, 0.0401, 0.3217], ["N", 0.8251, 0.4106, 0.2247], ["O", 0.4988, 0.8028, 0.3332], ["O", 0.8275, 0.5856, 0.7288], ["O", 0.4596, 0.8463, 0.5544], ["N", 0.9135, 0.7027, 0.3519], ["O", 0.4745, 0.1878, 0.6021], ["N", 0.9099, 0.621, 0.6325], ["Al", 0.8567, 0.5085, 0.3668], ["O", 0.6712, 0.3332, 0.6745], ["O", 0.833, 0.8534, 0.4233], ["O", 0.4231, 0.5648, 0.7427], ["Ca", 0.1135, 0.3919, 0.4267], ["O", 0.0752, 0.5957, 0.6949], ["N", 0.3675, 0.9312, 0.6479], ["Al", 0.8789, 0.3296, 0.2822], ["Al", 0.5712, 0.9538, 0.3777], ["Al", 0.0834, 0.8211, 0.3075], ["O", 0.2138, 0.0101, 0.3059], ["N", 0.1403, 0.865, 0.7356], ["Ca", 0.5714, 0.9297, 0.77], ["O", 0.6886, 0.8052, 0.7339], ["O", 0.1887, 0.5409, 0.5024], ["Al", 0.6816, 0.8265, 0.4613], ["Al", 0.2677, 0.0008, 0.4692], ["O", 0.571, 0.372, 0.5081], ["Al", 0.8474, 0.2298, 0.5845], ["Al", 0.8556, 0.9249, 0.5708], ["N", 0.2756, 0.1189, 0.5209], ["Ca", 0.0899, 0.2528, 0.6406], ["Al", 0.596, 0.621, 0.7283], ["Al", 0.1952, 0.2219, 0.5053], ["Ca", 0.2121, 0.9951, 0.5977], ["O", 0.6082, 0.0912, 0.7071], ["Al", 0.7566, 0.5157, 0.7898], ["N", 0.1829, 0.029, 0.4134], ["Al", 0.351, 0.7822, 0.6113], ["O", 0.1837, 0.4402, 0.7168], ["O", 0.027, 0.497, 0.2927], ["O", 0.4569, 0.0425, 0.2583], ["O", 0.4771, 0.0719, 0.4902], ["Al", 0.7981, 0.9019, 0.6807], ["Al", 0.03, 0.6274, 0.8454], ["O", 0.4662, 0.5686, 0.5556], ["Ca", 0.4778, 0.3855, 0.4199], ["O", 0.7496, 0.0354, 0.3719], ["O", 0.4638, 0.0249, 0.3687], ["O", 0.2697, 0.5783, 0.3818], ["O", 0.4997, 0.3196, 0.2628], ["Al", 0.1378, 0.6629, 0.5207], ["Al", 0.6368, 0.9362, 0.5734], ["O", 0.0201, 0.029, 0.7672], ["H", 0.2059, 0.7159, 0.1895], ["H", 0.4087, 0.015, 0.2257], ["H", 0.4455, 0.2176, 0.2642], ["H", 0.804, 0.3723, 0.1882], ["H", 0.1862, 0.0285, 0.8795], ["H", 0.907, 0.4734, 0.9145], ["H", 0.5877, 0.7567, 0.8933], ["H", 0.5984, 0.4383, 0.905]]}, "definitions": "The barrier for holes is the channel's valence edge less the insulator's, and that for electrons is the insulator's conduction edge less the channel's. By our own rule, the glass's valence edge passes over one filled level for every 20 anions, which in oxides usually puts it 0.2 to 0.7 eV under the highest, and with nitrogen can put it further. Its conduction edge passes over up to as many empty levels that are spread over fewer than ten atoms.", "run_times": ["r²SCAN and HSE06 on the channel in our DFT code, 2 runs (3 to 12 atoms): 8 to 30 s each on 16 vCPUs (AMD EPYC, Intel Xeon).", "melt, quench and vibrations of the glass with PET-MAD, 6 runs (125 atoms): 1,982 to 4,266 s each on 4 vCPUs (AMD EPYC).", "r²SCAN relaxation of the glass in our DFT code, 6 runs (125 atoms): 83 to 219 s each on 16 vCPUs (AMD EPYC, Intel Xeon).", "levels of the glass in our DFT code, once with HSE06 and twice with dielectric-dependent PBE0, 6 runs (125 atoms): 193 to 330 s each on 16 vCPUs (AMD EPYC, Intel Xeon).", "melt and quench of the film with PET-MAD, 16 runs (148 atoms): 2,238 to 3,817 s each on 4 vCPUs (AMD EPYC).", "relaxation of the sheet on the film with PET-MAD and D3, 16 runs (184 atoms): 375 to 925 s each on 4 vCPUs (AMD EPYC).", "r²SCAN+rVV10 relaxation of the stack in our DFT code, 16 runs (184 atoms): 57 to 142 s each on 16 vCPUs (AMD EPYC, Intel Xeon)."]}